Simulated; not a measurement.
{"formula": "RbBi", "space_group": "P2_1/c", "property": "orbital make-up of the electronic states", "method": {"name": "r²SCAN+rVV10, with Löwdin's projections of the states", "program": "our DFT code", "known_error": "In our tests on 61 crystals, our DFT code and VASP agreed within 0.05 eV on a centre and 1 point on a share nine times in ten, but another choice of orbitals often changes a share by 10 to 60% of itself, and typically moves a centre by 0.1 eV, or by 0.3 for an early metal's d and 0.7 for a metal's p."}, "notes": ["Our DFT code projects the states on free atoms' orbitals, made orthogonal by Löwdin's method, and our own script averages over energy, so counts and shares are approximate.", "A shell's centre is the mean energy of the middle 80% of its filled states, over all its element's atoms, and its marks are the means around their 10% and 90% points. Its count includes its share of the bonds, so a formally empty shell has one too.", "Energies are from the valence-band top, and states are counted down to −17 eV. A shell may have gaps between its marks, so its centre is a mean and needn't be a level. Weight in a distant band can pull a mark far out, and the centre too.", "The shares of the highest filled and the lowest empty state are means over any states that are degenerate with them. Those within 0.3 eV can differ, since a flatter band nearby can outweigh that state.", "The rest of the states lies in shells that aren't named, such as most elements' outer s, or in no orbital, as between the atoms. Most metals' empty p shells aren't projected on, so their neighbours' counts and shares take in part of that weight.", "These states are calculated without spin–orbit coupling, which would split Bi 6p and Rb 4p, and could mix or swap the make-up of the band edges.", "The remaining notes are on the crystal's structure and ground state.", "The ground state's band edges weren't searched for again with spin–orbit coupling, so its gap with that may be too wide. The ground state's two gaps alone don't show whether spin–orbit coupling has inverted the bands.", "Without spin–orbit coupling, the gap in r²SCAN+rVV10 of a compound of Pb, Bi or Po can be far wider than the real one, as it is in PbTe and Bi₂Te₃.", "With spin–orbit coupling a gap in r²SCAN+rVV10 is usually too narrow, unless the bands are inverted, so it needn't be nearer the real one than the gap without."], "caution": "The crystal's structure or ground state is in some doubt; see the notes after the results.", "structure": {"cell": {"a": 14.756, "b": 7.439, "c": 13.919, "beta": 113.95}, "sites": [["Rb", "4e", 0.1051, 0.1985, 0.4682], ["Rb", "4e", 0.1556, 0.5772, 0.6869], ["Rb", "4e", 0.3485, 0.6283, 0.0487], ["Rb", "4e", 0.3807, 0.1337, 0.8603], ["Bi", "4e", 0.077, 0.7025, 0.3827], ["Bi", "4e", 0.1048, 0.0684, 0.7313], ["Bi", "4e", 0.3918, 0.1139, 0.1358], ["Bi", "4e", 0.4279, 0.6506, 0.8146]], "relaxed_in": "r²SCAN+rVV10", "starting_structure": "a calculated one from the Materials Project"}, "values": {"filled_shells": {"Rb 4p": {"electrons_per_atom": 6.0, "centre_eV": -12.25, "lower_mark_eV": -12.5, "upper_mark_eV": -12.0}, "Bi 6s": {"electrons_per_atom": 1.8, "centre_eV": -10.23, "lower_mark_eV": -11.8, "upper_mark_eV": -8.2}, "Bi 6p": {"electrons_per_atom": 3.8, "centre_eV": -1.63, "lower_mark_eV": -4.1, "upper_mark_eV": -0.4}}, "shares_within_0.3_eV_of_the_valence_band_top_percent": {"Bi 6p": 90, "Bi 6s": 1, "the rest": 9}, "shares_within_0.3_eV_of_the_conduction_band_bottom_percent": {"Bi 6p": 66, "Bi 6s": 8, "the rest": 26}, "shares_of_the_highest_filled_state_percent": {"Bi 6p": 91, "Bi 6s": 1, "the rest": 8}, "shares_of_the_lowest_empty_state_percent": {"Bi 6p": 65, "Bi 6s": 8, "the rest": 28}}, "ground_state": {"method": "r²SCAN+rVV10", "program": "our DFT code", "energy_above_hull_meV_per_atom": 0, "magnetic_order": "none"}, "notes_on_the_results": {"notes": ["The highest energy at which Rb 4p holds most of the states is −12.03 eV, and the next band begins 0.30 eV above that.", "The remaining notes are on the crystal's structure and ground state.", "Learned potentials relaxed some other structures of this formula and put them higher, and DFT didn't calculate them, so one may still be lower."]}, "run_times": {"this_property": ["Our DFT code, r²SCAN+rVV10 single point with density of states (32 atoms, 36 k-points, 200-point k-mesh for the density of states): 6.8 min on 16 vCPUs (AMD EPYC)."]}}